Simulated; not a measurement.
{"formula": "TaPtGa", "space_group": "F-43m", "property": "spin–orbit splittings at the band edges", "method": {"name": "r²SCAN with spin–orbit coupling", "program": "dft", "known_error": "In our tests on 11 semiconductors with no atom heavier than tellurium, r²SCAN's split-off energies were typically 5% under the measured ones (in Carrier and Wei, arXiv:cond-mat/0403409), while its gaps are usually too narrow, and its spin splittings have had only one test against measurement (Sakano et al., arXiv:1205.3005)."}, "notes": ["The bands, and so the gap, were made self-consistent with spin–orbit coupling, with no atom moved.", "The remaining notes are on the crystal's structure and ground state.", "In an intermetallic compound, boride, carbide or silicide of a transition metal, the gap in r²SCAN can be too wide as well as too narrow.", "With spin–orbit coupling a gap in r²SCAN is usually too narrow, so it needn't be nearer the real one than the gap without."], "values": {"r²SCAN_gap_without_the_coupling_eV": 1.26, "r²SCAN_gap_with_the_coupling_eV": 1.09, "valence_top_at": "W", "conduction_bottom_at": "X", "valence_spin_splitting_meV": 320, "conduction_spin_splitting_meV": 0, "conduction_spin_splitting_coefficient_α_eV_Å": 0.25}, "structure": {"cell": {"a": 6.018}, "sites": [["Ta", "4a", 0, 0, 0], ["Pt", "4c", 0.25, 0.25, 0.25], ["Ga", "4b", 0.5, 0.5, 0.5]], "relaxed_in": "r²SCAN", "starting_structure": "a calculated one from the Open Quantum Materials Database"}, "ground_state": {"method": "r²SCAN", "program": "dft", "energy_above_hull_meV_per_atom": 0, "magnetic_order": "none"}, "notes_on_the_results": {"notes": ["Without the coupling, neither edge is a threefold level that lies clear of the other bands, so no split-off energy is given.", "Spins at the valence edge: the band's two branches lie 321 meV apart. The edge is a valley away from the k-points at which time reversal makes them meet, so it has no linear coefficient. Of such points the band comes nearest to the edge at X, 140 meV lower, near which its branches part by 2αk, with α of 0.25 eV Å across [1 0 0] and next to nothing along it.", "Spins at the conduction edge: the band's two branches lie within 1 meV of each other. Near X they part by 2αk, with a linear coefficient α of 0.25 eV Å across [1 0 0] and next to nothing along it. The spins turn the opposite way to k as k goes round the point, in Dresselhaus's pattern. Their component along any one axis makes up at most 50% of their squared length, with each direction of k weighted by its splitting squared. The points that are equivalent to it, or nearly, have other axes, and over them all the share is 33%. Rashba's pattern makes up 0% of the spins' squared length, with the same weights."]}, "run_times": {"this_property": ["r²SCAN+SOC single point with band energies (3 atoms, 6×6×6 k-mesh, with a search for the band edges over many further k-points): 11 s on 4 vCPUs (AMD EPYC)."]}}